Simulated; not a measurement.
{"material": "amorphous SiO₂/largely crystalline HfO₂ with an oxide layer of Ge, at 10.9×10¹⁴ cations/cm²", "family": "thinner and thicker dipole layers between amorphous silica and largely crystalline hafnia", "design": {"dopant": "Ge", "codopant": null, "share": 50, "cations": 12}, "added_cations_1e14_per_cm2": {"Ge": 10.88}, "method": "Learned potentials made this structure. NEP89 quenched the two films, and PET-MAD relaxed them, and then, with every mass set to 25 u, melted the middle of the stack at 5000 K, held it at 3200 K for 4.5 ps, cooled it to 1400 K in 9 ps and then to 100 K, and relaxed it. r²SCAN at 500 eV (PAW, Γ point, dipole correction) then relaxed it for up to 12 steps, towards 0.12 eV/Å. Atoms tagged 0 stayed where the potentials put them, and those tagged 2 moved as one body. The undoped stacks' and crystalline oxides' values were calculated beforehand in the DFT code, with the same PAW files. A threshold shift is the vacuum step of a blank, which is the same stack with a layer of HfO₂, less this stack's. The blank's layer has as many cations as this one. What HSE06 adds to the blank is taken from a blank with eight. No cell was tested for whether bonds still join the silica to the hafnia.", "check_against_measurements": "At this dose the method failed its check. With La, Al and Y, mean shifts from the blank were 0.37 V off, where predicting no shift gives 0.29, though the three came out in the measured order. From the stack with no layer, which wasn't the check's zero, they were 0.20 V off. The measured values were interpolated or scaled from other doses, and the other elements and quantities are unchecked at this one. No measured shift was compared for Ge.", "limits": "There is no silicon channel, gate metal or fixed charge, and the layer was put at the interface by hand. The potentials have no explicit long-range electrostatics. PET-MAD's energies favour large dipoles more than r²SCAN's do, so it probably exaggerates differences between layers. The slab's free faces can set its gap. The melt's height is fixed by an assumed volume for each oxide, which the added thickness mostly repeats.", "note": "This is one small glass. Its step scatters from glass to glass by 0.6 to 1.2 V, depending on the layer, so only the mean of many is a prediction. A state's shares are as the DFT code divides it among the atoms, and another division would give other shares.", "zero_of_the_shifts": "The blank only adds HfO₂ to HfO₂, which should shift nothing, yet its vacuum step lies 0.41 ± 0.05 V from that of the stack with no layer, for an unknown cause. So the zero of these shifts is unsure by about that much, and those from the blank were mostly more negative than the measured ones. This layer's mean shift is negative from the blank and positive from the stack with no layer, so the calculation doesn't show which way it moves a threshold.", "threshold_shift_of_all_cells_V": {"mean": -0.323, "standard_error": 0.074, "cells": 127, "mean_from_the_stack_with_no_layer": 0.088}, "r2SCAN": {"vacuum_step_hafnia_less_silica_eV": -2.16, "slab_gap_eV": 3.814, "highest_filled_state_shares": {"O": 0.96, "Si": 0.0, "Hf": 0.02, "Ge": 0.03}, "lowest_empty_state_shares": {"O": 0.58, "Si": 0.01, "Hf": 0.1, "Ge": 0.32}, "threshold_shift_V": 0.29, "largest_force_left_eV_per_angstrom": 0.102, "dopants": {"Ge": {"effective_coordination_number": 4.28, "oxygen_bond_angstrom": 1.779, "share_of_its_oxygens_on_Si": 0.11, "share_of_its_oxygens_on_Hf": 0.54}}, "Si_O_Si_bridges": 46, "oxygens_on_one_Si": 4, "O_O_bonds": 0}, "structure_from_the_learned_potentials": {"cell_angstrom": [10.5, 10.5, 30.0], "elements": "O Si Si O Si Si O O O O O O O O Si Si O Si O O Si O Si O O O O O O O O O Si Si Si Si O Si O O O O O O O O O Si Si Si O O Si O Si Si Si O O Si O Si O O O O O O O O Si O O O O Hf O Hf Hf O O Hf O O Hf O O O O O O O O O Hf O O O O Hf Hf O Hf Hf Hf O O Hf O Hf O O Hf Hf Hf O Hf O Hf Hf O Hf O O O O O O O O O O O O Hf O O Hf O O Hf Hf O O O O O Ge O O O Ge O O O Ge O Ge O O O Ge Ge O O Ge Ge O Ge O Ge O O O O O O Ge Ge O", "tags": "001111010100100111101010100001111000001110011111100001000101111000001001212112212111211222221112121212211222212222211212111111122121111222211212111111111111111111111111111111111111", "positions_angstrom": [[3.792, 8.636, 7.502], [7.759, 6.128, 5.769], [9.788, 1.106, 9.269], [7.247, 9.01, 10.929], [0.195, 8.615, 8.822], [2.121, 9.436, 10.925], [2.529, 9.743, 5.572], [6.526, 5.048, 10.963], [0.84, 8.974, 7.376], [9.703, 7.338, 8.837], [9.82, 1.981, 7.904], [0.315, 0.647, 5.884], [1.269, 8.4, 10.017], [5.934, 2.507, 5.478], [5.158, 8.145, 8.243], [7.322, 0.144, 10.964], [8.266, 3.273, 11.591], [3.213, 1.087, 8.971], [4.304, 1.512, 12.46], [5.305, 6.587, 7.86], [0.756, 1.559, 11.775], [7.894, 6.068, 7.38], [4.955, 5.324, 11.122], [7.062, 10.428, 5.432], [6.627, 3.049, 9.441], [6.581, 5.103, 5.32], [7.075, 1.338, 7.63], [5.059, 8.904, 5.195], [7.426, 7.683, 5.36], [5.069, 8.395, 9.83], [5.582, 9.16, 12.725], [6.0, 0.638, 10.162], [7.568, 4.01, 10.342], [0.003, 4.905, 5.907], [1.467, 10.311, 6.657], [2.9, 5.617, 5.702], [6.392, 8.9, 7.5], [5.436, 4.038, 5.786], [4.164, 4.125, 11.928], [5.126, 6.819, 11.766], [8.422, 1.002, 10.118], [0.161, 3.307, 5.754], [8.515, 2.015, 5.581], [6.145, 7.638, 14.916], [1.217, 0.001, 11.767], [0.362, 1.858, 10.222], [3.256, 2.336, 10.063], [8.444, 2.164, 12.751], [6.088, 1.626, 8.873], [7.073, 1.446, 6.012], [10.377, 5.223, 7.506], [4.625, 1.343, 8.21], [3.629, 8.592, 5.866], [8.699, 4.86, 9.538], [6.535, 8.962, 5.861], [9.963, 1.967, 6.284], [4.356, 5.309, 8.125], [1.921, 2.586, 12.25], [9.2, 5.596, 5.186], [3.442, 2.671, 11.664], [3.063, 10.282, 9.917], [5.749, 8.303, 11.332], [9.988, 10.026, 9.102], [1.372, 5.433, 5.234], [4.016, 4.548, 5.114], [2.956, 5.472, 7.327], [5.168, 4.098, 7.401], [2.117, 0.875, 7.731], [10.0, 1.726, 12.763], [3.246, 7.139, 5.294], [9.157, 5.873, 8.359], [7.495, 0.845, 12.453], [4.225, 7.46, 24.886], [9.478, 3.688, 19.24], [0.728, 10.275, 24.841], [5.891, 0.349, 20.82], [4.265, 6.474, 20.964], [0.727, 3.655, 23.351], [4.228, 8.906, 23.364], [10.333, 6.423, 18.15], [5.979, 5.07, 22.869], [2.528, 5.359, 20.7], [2.623, 6.705, 19.123], [5.495, 10.453, 14.902], [4.226, 3.654, 23.353], [6.119, 7.253, 19.536], [4.277, 2.85, 17.91], [5.979, 10.32, 22.879], [0.726, 5.02, 24.826], [7.724, 10.274, 24.84], [7.729, 5.021, 24.826], [2.477, 5.068, 22.87], [7.701, 4.054, 21.221], [9.487, 8.638, 19.7], [2.404, 10.457, 20.821], [7.724, 2.216, 24.882], [7.534, 9.765, 15.816], [7.724, 7.461, 24.884], [4.983, 5.586, 16.423], [5.976, 6.316, 24.456], [9.116, 0.018, 16.979], [4.225, 2.214, 24.884], [0.727, 8.908, 23.366], [0.662, 2.515, 19.677], [7.771, 2.397, 19.071], [2.477, 2.54, 23.068], [9.477, 7.794, 23.074], [7.727, 8.907, 23.364], [9.475, 10.32, 22.884], [6.13, 5.498, 20.756], [5.976, 7.793, 23.073], [2.476, 10.321, 22.881], [9.476, 6.315, 24.456], [9.475, 1.073, 24.465], [2.476, 6.316, 24.456], [0.863, 9.109, 21.167], [9.495, 5.094, 20.751], [0.727, 2.216, 24.88], [9.489, 10.399, 20.758], [5.976, 1.069, 24.462], [7.651, 9.007, 18.116], [0.823, 7.818, 19.238], [4.128, 9.21, 21.238], [3.952, 1.344, 20.879], [7.839, 1.168, 20.751], [7.672, 6.304, 17.288], [7.514, 9.208, 21.125], [9.476, 2.541, 23.07], [4.231, 10.272, 24.838], [7.189, 1.011, 17.755], [4.228, 5.02, 24.826], [8.095, 6.529, 20.551], [0.661, 3.864, 21.251], [4.409, 4.01, 21.069], [4.247, 8.001, 19.498], [9.477, 5.068, 22.868], [5.975, 2.541, 23.069], [7.725, 3.656, 23.351], [2.477, 7.794, 23.074], [6.23, 4.567, 18.968], [5.977, 9.974, 17.201], [2.476, 1.071, 24.463], [4.721, 8.202, 17.296], [0.727, 7.461, 24.885], [8.044, 2.811, 14.179], [3.799, 0.201, 17.111], [5.414, 9.842, 19.195], [6.418, 5.09, 17.302], [2.469, 3.632, 19.559], [4.143, 5.252, 9.708], [0.54, 9.531, 17.658], [9.341, 6.219, 16.728], [7.184, 3.573, 16.81], [2.067, 1.107, 19.137], [9.35, 1.995, 16.634], [8.605, 3.264, 15.765], [9.636, 1.054, 19.016], [2.021, 0.004, 17.714], [1.715, 1.553, 16.732], [8.32, 8.731, 13.485], [5.886, 2.157, 19.795], [9.794, 8.752, 14.463], [4.18, 0.803, 14.058], [2.771, 10.271, 14.286], [4.002, 2.252, 15.078], [6.724, 9.175, 14.208], [2.467, 8.626, 13.745], [2.94, 8.58, 12.041], [7.733, 8.101, 19.653], [2.542, 9.214, 19.077], [3.436, 1.949, 16.687], [0.762, 8.246, 13.627], [9.553, 4.743, 15.784], [0.625, 1.18, 21.161], [0.674, 6.36, 20.726], [3.251, 7.459, 14.836], [10.037, 10.274, 15.235], [4.163, 2.773, 19.738], [4.715, 7.243, 15.808], [9.673, 7.591, 15.767]]}, "structure_after_r2SCAN": {"cell_angstrom": [10.5, 10.5, 30.0], "elements": "O Si Si O Si Si O O O O O O O O Si Si O Si O O Si O Si O O O O O O O O O Si Si Si Si O Si O O O O O O O O O Si Si Si O O Si O Si Si Si O O Si O Si O O O O O O O O Si O O O O Hf O Hf Hf O O Hf O O Hf O O O O O O O O O Hf O O O O Hf Hf O Hf Hf Hf O O Hf O Hf O O Hf Hf Hf O Hf O Hf Hf O Hf O O O O O O O O O O O O Hf O O Hf O O Hf Hf O O O O O Ge O O O Ge O O O Ge O Ge O O O Ge Ge O O Ge Ge O Ge O Ge O O O O O O Ge Ge O", "tags": "001111010100100111101010100001111000001110011111100001000101111000001001212112212111211222221112121212211222212222211212111111122121111222211212111111111111111111111111111111111111", "positions_angstrom": [[3.792, 8.636, 7.502], [7.759, 6.128, 5.769], [9.741, 1.115, 9.264], [7.204, 8.984, 10.932], [0.178, 8.619, 8.805], [2.043, 9.474, 10.89], [2.529, 9.743, 5.572], [6.496, 5.015, 11.008], [0.84, 8.974, 7.376], [9.676, 7.352, 8.826], [9.82, 1.981, 7.904], [0.315, 0.647, 5.884], [1.254, 8.392, 9.987], [5.934, 2.507, 5.478], [5.158, 8.145, 8.243], [7.269, 0.121, 10.95], [8.274, 3.226, 11.498], [3.206, 1.09, 8.959], [4.115, 1.491, 12.4], [5.305, 6.587, 7.86], [0.648, 1.616, 11.768], [7.894, 6.068, 7.38], [4.926, 5.319, 11.128], [7.062, 10.428, 5.432], [6.594, 3.063, 9.421], [6.581, 5.103, 5.32], [7.075, 1.338, 7.63], [5.059, 8.904, 5.195], [7.426, 7.683, 5.36], [5.018, 8.408, 9.816], [5.394, 9.258, 12.595], [5.951, 0.646, 10.166], [7.538, 4.019, 10.32], [0.003, 4.905, 5.907], [1.467, 10.311, 6.657], [2.9, 5.617, 5.702], [6.392, 8.9, 7.5], [5.436, 4.038, 5.786], [4.101, 4.128, 11.916], [5.101, 6.828, 11.748], [8.353, 0.939, 10.059], [0.161, 3.307, 5.754], [8.515, 2.015, 5.581], [5.557, 7.678, 14.814], [1.116, 0.06, 11.682], [0.225, 1.946, 10.24], [3.173, 2.365, 10.015], [8.368, 2.171, 12.708], [6.084, 1.627, 8.868], [7.073, 1.446, 6.012], [10.377, 5.223, 7.506], [4.625, 1.343, 8.21], [3.629, 8.592, 5.866], [8.668, 4.885, 9.541], [6.535, 8.962, 5.861], [9.963, 1.967, 6.284], [4.356, 5.309, 8.125], [1.816, 2.652, 12.215], [9.2, 5.596, 5.186], [3.332, 2.709, 11.611], [3.05, 10.297, 9.931], [5.694, 8.309, 11.299], [10.026, 10.051, 9.108], [1.372, 5.433, 5.234], [4.016, 4.548, 5.114], [2.956, 5.472, 7.327], [5.168, 4.098, 7.401], [2.117, 0.875, 7.731], [9.929, 1.758, 12.813], [3.246, 7.139, 5.294], [9.157, 5.873, 8.359], [7.469, 0.82, 12.429], [3.51, 7.725, 24.685], [8.752, 3.881, 19.035], [0.012, 10.539, 24.64], [5.164, 0.576, 20.625], [3.569, 6.696, 20.765], [0.012, 3.919, 23.15], [3.512, 9.171, 23.163], [9.47, 6.489, 18.365], [5.264, 5.334, 22.669], [1.831, 5.597, 20.511], [1.897, 6.939, 18.941], [4.965, 10.437, 14.841], [3.511, 3.918, 23.153], [5.444, 7.41, 19.338], [3.542, 3.147, 17.705], [5.264, 10.584, 22.679], [0.011, 5.285, 24.625], [7.009, 10.538, 24.64], [7.014, 5.286, 24.626], [1.762, 5.333, 22.67], [7.026, 4.296, 21.031], [8.782, 8.848, 19.604], [1.711, 10.714, 20.621], [7.009, 2.481, 24.681], [7.016, 9.831, 15.716], [7.009, 7.726, 24.684], [4.367, 5.688, 16.32], [5.26, 6.581, 24.255], [8.524, 0.178, 16.859], [3.509, 2.479, 24.684], [0.012, 9.172, 23.166], [-0.07, 2.734, 19.492], [7.032, 2.633, 18.875], [1.762, 2.804, 22.868], [8.762, 8.058, 22.874], [7.011, 9.172, 23.164], [8.76, 10.585, 22.684], [5.46, 5.681, 20.552], [5.26, 8.058, 22.872], [1.761, 10.585, 22.681], [8.761, 6.579, 24.256], [8.76, 1.337, 24.264], [1.761, 6.58, 24.255], [0.187, 9.349, 20.962], [8.832, 5.383, 20.466], [0.011, 2.481, 24.68], [8.756, 10.655, 20.575], [5.261, 1.333, 24.262], [7.0, 9.185, 17.994], [0.143, 8.081, 19.175], [3.432, 9.462, 21.052], [3.224, 1.598, 20.691], [7.104, 1.403, 20.56], [7.056, 6.484, 16.98], [6.782, 9.453, 20.958], [8.76, 2.806, 22.87], [3.515, 10.537, 24.637], [6.533, 1.206, 17.55], [3.512, 5.284, 24.626], [7.365, 6.776, 20.493], [-0.077, 4.116, 21.038], [3.731, 4.249, 20.831], [3.576, 8.209, 19.319], [8.762, 5.333, 22.668], [5.259, 2.805, 22.869], [7.01, 3.92, 23.151], [1.762, 8.059, 22.873], [5.76, 4.701, 18.754], [5.372, 10.132, 17.04], [1.761, 1.336, 24.263], [4.098, 8.356, 17.162], [0.011, 7.725, 24.684], [7.809, 2.932, 14.023], [3.217, 0.418, 17.024], [4.759, 10.019, 19.029], [5.865, 5.216, 17.075], [1.745, 3.854, 19.393], [4.143, 5.248, 9.706], [-0.115, 9.752, 17.594], [8.79, 6.331, 16.739], [6.643, 3.72, 16.542], [1.345, 1.349, 18.919], [8.836, 2.122, 16.52], [8.166, 3.418, 15.645], [8.931, 1.252, 18.864], [1.394, 0.211, 17.528], [1.139, 1.673, 16.44], [7.886, 8.522, 13.582], [5.143, 2.351, 19.559], [9.369, 8.75, 14.484], [3.738, 0.856, 13.981], [2.296, 10.372, 14.215], [3.556, 2.348, 14.929], [6.299, 9.156, 14.167], [1.99, 8.718, 13.687], [2.709, 8.595, 12.088], [7.029, 8.31, 19.536], [1.898, 9.451, 18.912], [2.845, 2.124, 16.489], [0.294, 8.354, 13.534], [9.134, 4.869, 15.817], [-0.08, 1.414, 20.984], [0.027, 6.638, 20.672], [2.646, 7.528, 14.814], [9.508, 10.331, 15.161], [3.433, 3.003, 19.523], [4.13, 7.342, 15.718], [9.455, 7.662, 15.885]]}, "run_times": ["melt and quench of 2 cells with the learned potential PET-MAD, 64 runs (180 atoms): 3,212 to 9,440 s each on 4 vCPUs (AMD EPYC, Intel Xeon).", "r²SCAN relaxation, 128 runs (180 atoms): 86 to 940 s each on 16 vCPUs (AMD EPYC, Intel Xeon).", "HSE06 single point, 4 runs (180 atoms): 495 to 1,134 s each on 16 vCPUs (AMD EPYC)."]}